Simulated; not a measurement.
{"formula": "K2Ni(H2P2O7)2·2H2O", "space_group": "P-1", "property": "refractive index and optical absorption", "method": {"name": "r²SCAN+U by independent particles, moved to HSE06's gap, without excitons, local fields, phonons or spin–orbit coupling", "program": "dft", "known_error": "We have no test on magnets, and in our tests on 54 other crystals with direct gaps over 1.2 eV, it missed the refractive index measured below the gap by 3% on average."}, "notes": ["In a magnet one shift for all transitions is crude, and those within an ion's own shell, which colour many such crystals, are missing.", "The onsets share the error of HSE06's gap. In our tests on 44 magnetic insulators of 3d metals, HSE06 missed the measured gap, mostly an edge of absorption, by 0.7 eV on average, and was usually too wide.", "Coordinates of k are in the reciprocal axes of the conventional cell.", "The remaining notes are on the crystal's structure and ground state.", "In our tests on oxides of divalent Mn or Ni, the gap in r²SCAN with a U was mostly too narrow, by up to 1.8 eV.", "r²SCAN+U can choose the wrong magnetic order, or give one to a crystal that really has none."], "caution": "The crystal's structure or ground state is in some doubt; see the notes after the results.", "values": {"refractive_index_at_long_wavelengths": 1.53, "electronic_permittivity": 2.34, "refractive_index_at_589_nm": 1.54, "refractive_index_at_589_nm_by_polarisation": {"at 44° from a": 1.52, "at 50° from b": 1.53, "at 26° from c": 1.57}, "birefringence_at_long_wavelengths": 0.048, "birefringence_at_589_nm": 0.049, "abbe_number": 82, "onset_of_direct_absorption_at_1_per_μm_eV": 6.87, "onset_above_band_gap_eV": 0.6, "onset_of_direct_absorption_at_10_per_μm_eV": 7.51, "direct_absorption_at_589_nm_per_μm": 0, "efficiency_of_an_ideal_solar_cell_0.5_μm_thick_by_direct_absorption_percent": 0.0}, "structure": {"cell": {"a": 6.833, "b": 7.327, "c": 7.521, "alpha": 80.52, "beta": 72.33, "gamma": 83.08}, "sites": [["K", "2i", 0.3889, 0.7633, 0.201], ["Ni", "1a", 0, 0, 0], ["H", "2i", 0.114, 0.3113, 0.7875], ["H", "2i", 0.1276, 0.1712, 0.6461], ["H", "2i", 0.2509, 0.4536, 0.0328], ["H", "2i", 0.4449, 0.2249, 0.4276], ["P", "2i", 0.1761, 0.2231, 0.2553], ["P", "2i", 0.252, 0.6884, 0.7402], ["O", "2i", 0.0485, 0.2062, 0.7699], ["O", "2i", 0.0655, 0.7339, 0.6463], ["O", "2i", 0.2046, 0.1052, 0.1023], ["O", "2i", 0.244, 0.8278, 0.8682], ["O", "2i", 0.243, 0.4887, 0.8326], ["O", "2i", 0.2631, 0.1411, 0.4143], ["O", "2i", 0.266, 0.4158, 0.1661], ["O", "2i", 0.4374, 0.71, 0.5581]], "relaxed_in": "r²SCAN+U (U = 2.4 eV on Ni)", "starting_structure": "a measured one from the Crystallography Open Database"}, "ground_state": {"method": "r²SCAN+U", "program": "dft", "energy_above_hull_meV_per_atom": 0, "magnetic_order": "ferromagnetic", "kind_of_order_is_decided_in_this_method": false}, "notes_on_the_results": {"notes": ["Every transition is moved up by 1.16 eV, which makes the least direct gap 6.29 eV, as in HSE06. The band gap in HSE06 is 6.27 eV, and without phonons nothing is absorbed between the two.", "The transition across r²SCAN+U's least direct gap, at the zone-boundary point k = (0.5, 0, 0), is forbidden or nearly so: its Kane energy 2|p|²/m is under 0.01 eV. No transition at that point up to 3.0 eV higher has a mean Kane energy of 1 eV.", "Direct absorption that is under 1 per μm, but can still matter in a thick piece, begins at the least direct gap of 6.29 eV.", "Some polarisation reaches 1 per μm at 6.77 eV, and at 7.18 eV all of them do, a spread of 0.40 eV. The first polarisation lies at 4° from c and the last at 37° from a, 78° apart. In between, the strongest absorption falls back to 1.8 per μm, at 7.00 eV.", "Up to 13 eV, the mean ε₂, smoothed, has peaks of 0.41 at 7.6 eV and 2.4 at 12.1 eV.", "The remaining notes are on the crystal's structure and ground state.", "The magnetic order is undecided, since the lowest states are too close to rank with confidence."]}, "run_times": {"this_property": ["HSE06 single point with band energies (31 atoms, 3×3×3 k-mesh, bands at 9 k-points, spin-polarised): 97 s on 16 vCPUs (AMD EPYC).", "r²SCAN+U single point with independent-particle optics, 2 runs (31 atoms, 144 k-points, spin-polarised): 1.8 min (1 k-point for the optics, 59 empty bands) and 20 min (87 empty bands) on 16 vCPUs (AMD EPYC).", "Together these used 6.3 vCPU-hours."]}}